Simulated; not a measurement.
{"formula": "AgSb", "space_group": "C2/m", "property": "Bader charges", "method": {"name": "r²SCAN, with Bader's analysis of the density", "program": "our DFT code", "known_error": "In our tests on over 100 crystals, our DFT code's and VASP's mean charges of an element differed by 0.01 e in the median, and by about 0.3 e at most, in perchlorates, where our DFT code's match a calculation with all the electrons."}, "notes": ["A Bader charge is not an oxidation state: in a salt it's usually smaller, and in an alloy it also counts how the atoms share the space.", "Our own script averages the atoms' charges, and gives any maximum of the density on a bond between two like atoms of a non-metal or metalloid to those atoms.", "Electrons between the atoms, as in an electride, count as an atom's unless the density has a maximum there.", "The values leave out spin–orbit coupling."], "structure": {"cell": {"a": 13.173, "b": 3.266, "c": 4.656, "beta": 103.4}, "sites": [["Ag", "4i", 0.1638, 0, 0.0642], ["Sb", "4i", 0.3874, 0, 0.4696]], "relaxed_in": "r²SCAN", "starting_structure": "a calculated one from the Alexandria database"}, "values": {"mean_charges_e": {"Ag": 0.02, "Sb": -0.02}, "mean_basin_volumes_Å3": {"Ag": 21.0, "Sb": 27.8}}, "ground_state": {"method": "r²SCAN", "program": "our DFT code", "energy_above_hull_meV_per_atom": 111, "magnetic_order": "none"}, "run_times": {"this_property": ["Our DFT code, r²SCAN single point with Bader charges (4 atoms, 2,304 k-points): 10 s on 16 vCPUs (AMD EPYC)."]}}